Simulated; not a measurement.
{"formula": "CoSbS", "space_group": "P2_13", "property": "band gap under pressure", "method": {"name": "r²SCAN, from cells of slightly less and more volume with the shape and atoms relaxed, at 0 K", "program": "dft", "known_error": "In our tests of r²SCAN on nine mostly stiff crystals without moments, the gap's dE/d ln V was on average 1.0 eV from the measured one and its dE/dP 7 meV per GPa, though a soft crystal's error per GPa can be many times that."}, "notes": ["The slopes leave out spin–orbit coupling, which can change them.", "The remaining notes are on the crystal's structure and ground state.", "A real form can lie above another if it is made at high pressure or temperature. DFT can also misrank two forms, as r²SCAN puts rutile above anatase, and hcp Co above bcc."], "caution": "Some of these results are doubtful; see the notes after them.", "values": {"gap_slope_with_pressure_meV_per_GPa": 0.4, "gap_slope_with_log_volume_eV": -0.05, "least_direct_gap_slope_with_log_volume_eV": -0.09, "hydrostatic_bulk_modulus_GPa": 119}, "structure": {"cell": {"a": 5.832}, "sites": [["Co", "4a", 0.017, 0.017, 0.017], ["Sb", "4a", 0.3734, 0.3734, 0.3734], ["S", "4a", 0.6216, 0.6216, 0.6216]], "relaxed_in": "r²SCAN", "starting_structure": "a calculated one from the Materials Project"}, "ground_state": {"method": "r²SCAN", "program": "dft", "energy_above_hull_meV_per_atom": 21, "band_gap_eV": 0.81, "band_gap_with_spin_orbit_eV": 0.76, "magnetic_order": "none"}, "notes_on_the_results": {"notes": ["With 2% less and more volume (steps of 0.02 in ln V), and the shape and atoms relaxed, the pressure changes by +2.50 and −2.26 GPa, which is a bulk modulus of 119 GPa.", "The r²SCAN gap changes by +1 meV when squeezed and by −1 meV when stretched, so dE/d ln V is −0.05 eV and dE/dP is 0.4 meV per GPa.", "The least direct gap changes by +2 meV when squeezed and by −2 meV when stretched, so its dE/d ln V is −0.09 eV and its dE/dP is 0.8 meV per GPa.", "A slope of under 1 eV in the volume is within the method's error, so even its sign is unsure.", "The remaining notes are on the crystal's structure and ground state.", "The crystal lies 21 meV per atom above another structure of this formula, a measured one (COD 9004094) in space group Pbca.", "Without spin–orbit coupling, a narrow gap in r²SCAN of a compound of Sb, Te, Hg or Tl can be too wide as well as too narrow."]}, "run_times": {"this_property": ["r²SCAN relaxation in a fixed cell, 3 runs (12 atoms, 250 k-points): from 9 s (1 step) to 15 s (3 steps) on 16 vCPUs (AMD EPYC), summing to 38 s.", "r²SCAN single point with band energies, 3 runs (12 atoms, 108 k-points, bands at 35 k-points): 16 to 20 s each on 4 vCPUs (AMD EPYC), summing to 53 s.", "Together these used 14 vCPU-minutes."]}}